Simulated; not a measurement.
{"formula": "TiCo2Pt", "space_group": "P4/mmm", "property": "magnetic moments under pressure", "method": {"name": "r²SCAN, from cells of slightly less and more volume with the shape and atoms relaxed, at 0 K", "program": "dft", "known_error": "In our tests of r²SCAN on three strongly magnetic metals, the net moment's fall with pressure was within 12% of the measured one in two of them, but three times too small in YFe₂, and in 29 crystals whose d ln m/d ln V was 1 or more, another meta-GGA found no magnetic order in half, and typically differed by a factor of two in the rest."}, "notes": ["The values leave out spin–orbit coupling.", "The remaining notes are on the crystal's structure and ground state.", "r²SCAN puts the magnetic metals Cr, Fe and Co too low in energy beside many of their compounds, so one that has been made can seem unstable, most of all where that element is among its competing phases.", "r²SCAN can give a metal moments that are too large, or that the real one lacks, and can choose the wrong order."], "values": {"log_moment_slope_with_log_volume": 1.51, "hydrostatic_bulk_modulus_GPa": 195}, "structure": {"cell": {"a": 3.692, "c": 3.787}, "sites": [["Ti", "1a", 0, 0, 0], ["Co", "2e", 0, 0.5, 0.5], ["Pt", "1c", 0.5, 0.5, 0]], "relaxed_in": "r²SCAN", "starting_structure": "a calculated one from the Alexandria database"}, "ground_state": {"method": "r²SCAN", "program": "dft", "energy_above_hull_meV_per_atom": 10, "magnetic_order": "ferrimagnetic"}, "notes_on_the_results": {"notes": ["With 2% less and more volume (steps of 0.02 in ln V), and the shape and atoms relaxed, in the same magnetic order, the pressure changes by +4.10 and −3.71 GPa, which is a bulk modulus of 195 GPa. Each 1% of volume changes a by 0.25% and c by 0.50%.", "The integral of the spin density's size, which is 1.01 μB per atom, changes by −2.99% when squeezed and by +3.04% when stretched, so d ln m/d ln V is 1.51. The net moment changes by −0.016 and +0.015 μB per formula unit."]}, "run_times": {"this_property": ["r²SCAN relaxation in a fixed cell, 7 runs (4 atoms, 3,888 k-points, spin-polarised, 1 step): 13 to 33 s each on 16 vCPUs (Intel Xeon), summing to 2.2 min."]}}